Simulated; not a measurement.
{"formula": "Pd12AgB4", "space_group": "Im-3", "property": "relaxed structure and formation energy", "method": {"name": "r²SCAN", "program": "dft", "known_error": "On alloys and other crystals with few anions or none in our tests, it missed measured formation enthalpies by 0.05 eV per atom and volumes by 1.5% on average. Its competing phases and elements may have used any of our builds. Put on one zero, their energies agreed within 0.13 meV per atom in nine of ten, but about one magnetic run in fifty ended in another state."}, "notes": ["A learned potential took the relaxation's first steps, and DFT finished it. No distortion of lower symmetry was looked for, except any that an order of spins or orbitals brings, so the crystal may be unstable against one.", "The hull is built from a list of measured and predicted phases of these elements, in the same method. Most of those were relaxed by a learned potential and then loosely by DFT, which in a few left the potential's cell as it was.", "In our tests the cohesive energies of 22 transition metals missed by 0.4 eV per atom on average, and a compound carries its elements' errors in proportion.", "The states at the Fermi level are averaged over about 0.1 eV.", "The formation energy is relative to fcc Pd (ferromagnetic in r²SCAN, unlike the real metal; the moments lower that metal by about 10 meV per Pd atom), fcc Ag and α-rhombohedral B.", "Our list of phases has no other structure of this formula, so none was compared."], "values": {"formation_energy_eV_per_atom": -0.193, "energy_above_hull_meV_per_atom": 58, "cohesive_energy_eV_per_atom": 4.71, "band_gap_eV": 0.0, "states_at_fermi_level_per_eV_per_atom": 0.4, "unenhanced_sommerfeld_coefficient_mJ_per_K2_per_mol_of_atoms": 0.94, "density_g_per_cm3": 10.07, "volume_Å3_per_atom": 13.85, "magnetic_order": "none", "dimensions_of_bonding": 3, "is_polar": false, "nearest_neighbours_Å": {"Pd–B": 2.1, "Pd–Ag": 2.85}, "neighbours": {"Pd": "2 B at 2.10 Å (136° apart), 10 Pd at 2.76 to 3.05 Å and 1 Ag at 2.85 Å", "Ag": "12 Pd at 2.85 Å [icosahedron]", "B": "6 Pd at 2.10 Å [BPd₆ octahedron, angles 87 to 93°]"}, "lowest_mixture_of_other_formulas": [{"formula": "Pd3B", "space_group": "Pnma", "share_of_atoms": 0.863, "formation_energy_eV_per_atom": -0.266, "structure_is_from": "the Materials Project"}, {"formula": "PdAg3", "space_group": "P4/mmm", "share_of_atoms": 0.078, "formation_energy_eV_per_atom": -0.075, "structure_is_by_analogy": true}, {"formula": "Pd2B", "space_group": "Pnnm", "share_of_atoms": 0.059, "formation_energy_eV_per_atom": -0.277, "structure_is_from": "the Materials Project"}], "energy_above_that_mixture_meV_per_atom": 58}, "structure": {"cell": {"a": 7.779}, "sites": [["Pd", "24g", 0, 0.1771, 0.32], ["Ag", "2a", 0, 0, 0], ["B", "8c", 0.25, 0.25, 0.25]], "relaxed_in": "r²SCAN", "before_relaxation": {"source": "a calculated one from the Alexandria database", "space_group": "Im-3", "cell": {"a": 7.846}, "sites": [["Pd", "24g", 0, 0.1769, 0.32], ["Ag", "2a", 0, 0, 0], ["B", "8c", 0.25, 0.25, 0.25]]}}, "notes_on_the_results": {"notes": ["No lower state came from starting with parallel spins."]}, "run_times": {"relaxation_and_ground_state": ["The learned potential PET-MAD, first guess at the structure, which DFT may not use (17 atoms): 13 s on 4 vCPUs (Intel Xeon).", "r²SCAN single point, 5 runs (17 atoms): from 13 s (6×6×6 k-mesh, light settings) to 20 s (6×6×6 k-mesh, spin-polarised, light settings) on 4 vCPUs (Intel Xeon), summing to 89 s.", "r²SCAN relaxation (17 atoms, 6×6×6 k-mesh, 5 steps): 11 s on 16 vCPUs (Intel Xeon).", "r²SCAN single point with band energies (17 atoms, 6×6×6 k-mesh, bands at 57 k-points): 11 s on 16 vCPUs (Intel Xeon).", "Together these used 13 vCPU-minutes."]}}